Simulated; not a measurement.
{"formula": "AgBiOS", "space_group": "Pcca", "property": "band gap", "method": {"name": "HSE06, without phonons or spin–orbit coupling, but for the values that name the coupling", "program": "dft", "known_error": "In our tests on 56 compounds of Tl, Pb or Bi, HSE06 without spin–orbit coupling missed the measured gap by 0.5 eV on average, and was usually too wide."}, "notes": ["HSE06's band edges were sought on its k-mesh, at points where the ground state's bands lie at or near their edges, and where its own levels pointed to a narrower gap. So a place that symmetry doesn't fix is usually taken from those bands, and is only rough.", "The change that spin–orbit coupling makes to the gap is from HSE06 made self-consistent with it.", "In our tests on 16 gaps under 4 eV, HSE06 with the coupling was 0.2 eV narrower than measured on average, and it can be 1 eV narrower in an ionic crystal.", "Coordinates of k are in the reciprocal axes of the conventional cell."], "structure": {"cell": {"a": 5.507, "b": 9.437, "c": 5.583}, "sites": [["Ag", "4d", 0.25, 0, 0.1325], ["Bi", "4c", 0, 0.3672, 0.25], ["O", "4e", 0.25, 0.5, 0.0015], ["S", "4c", 0, 0.7933, 0.25]], "relaxed_in": "r²SCAN", "starting_structure": "a calculated one from the Open Quantum Materials Database"}, "values": {"band_gap_eV": 1.96, "gap_type": "indirect", "valence_top_at": "near k = (0.03, 0.06, 0.41)", "conduction_bottom_at": "zone-boundary point k = (0, 0.5, 0)", "least_direct_gap_eV": 2.41, "least_direct_gap_at": "zone-boundary point k = (0, 0.5, 0)", "band_gap_with_spin_orbit_eV": 1.71, "least_direct_gap_with_spin_orbit_eV": 2.17}, "measured": ["Measured on BiAgOS (tetragonal ZrSiCuAs type, P4/nmm): band gap 1.5 eV (powder, diffuse reflectance UV-Vis)."], "ground_state": {"method": "r²SCAN", "program": "dft", "energy_above_hull_meV_per_atom": 0, "band_gap_eV": 1.54, "band_gap_with_spin_orbit_eV": 1.29, "magnetic_order": "none"}, "notes_on_the_results": {"notes": ["The remaining notes are on the crystal's structure and ground state.", "The crystal's relaxation began in space group P2_1 with 16 atoms in the primitive cell, and ended within 0.03 Å of the higher symmetry of space group Pcca."]}, "run_times": {"this_property": ["HSE06 single point with band energies, 2 runs (16 atoms): 17 s (18 k-points, bands at 2 k-points) and 30 s (32 k-points, bands at 3 k-points) on 16 vCPUs (AMD EPYC).", "HSE06+SOC single point with band energies (16 atoms, 18 k-points, bands at 2 k-points): 4.3 min on 32 vCPUs (Intel Xeon).", "Together these used 2.5 vCPU-hours."]}}